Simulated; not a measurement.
{"formula": "Mg2Pd5P", "space_group": "Pbam", "property": "optical response and colour of a metal", "method": {"name": "r²SCAN", "program": "dft", "known_error": "In our tests on 21 metals, its reflectance near 633 nm missed the measured one by 4 percentage points in the median, but by 19 to 28 in copper, TiN and AuAl₂, and in an earlier test by 38 in VN."}, "notes": ["The spectrum is that of independent particles, without local fields or spin–orbit coupling. The free electrons' damping isn't calculated, but taken as 0.1 eV. The transitions between bands are smeared by 0.1 eV, and their lifetimes, which would smooth peaks and dips, are left out.", "A reflectance is a flat surface's at normal incidence, and the colour is that of its mirror reflection in daylight. They and ε are means over polarisations. The film is free-standing and has that mean ε, and the sunlight is AM1.5G. The sphere is far smaller than the wavelength, and a value for a range is a mean over photon energy.", "The lowest plasmon is taken as the first energy at which ε₁ rises through zero with an ε₂ under 2, or under 5 if that zero is sharp. The strongest peak of energy loss can lie far higher. Over 8 eV ε₁ often grazes zero, so the plasmon can be many eV wide, and another zero could have counted. Its energy hasn't been tested against measurement."], "structure": {"cell": {"a": 5.476, "b": 10.475, "c": 4.095}, "sites": [["Mg", "4g", 0.1556, 0.1468, 0], ["Pd", "2b", 0, 0, 0.5], ["Pd", "4g", 0.178, 0.4026, 0], ["Pd", "4h", 0.0793, 0.7292, 0.5], ["P", "2d", 0, 0.5, 0.5]], "relaxed_in": "r²SCAN", "starting_structure": "a calculated one from the Alexandria database"}, "values": {"unscreened_plasma_energy_of_free_electrons_eV": 3.53, "least_unscreened_plasma_energy_over_polarisations_eV": 3.03, "polarisation_of_plasmon_and_onset": "along a", "lowest_plasmon_eV": 16.18, "interband_onset_eV": null, "reflectance_percent": {"450 nm": 56, "550 nm": 57, "633 nm": 59, "650 nm": 59}, "permittivity_at_633_nm": {"ε1": -4.7, "ε2": 22}, "interband_ε2": {"0.5 eV": 45, "0.75 eV": 47, "1 eV": 40, "1.25 eV": 28, "1.5 eV": 27, "2 eV": 21, "3 eV": 9.8, "5 eV": 6.0}, "plasmonic_quality_−ε1/ε2_at_633_nm": 0.22, "colour_CIELAB": {"L*": 81, "a*": -1, "b*": 2, "C*": 2}, "sunlight_absorbed_by_an_opaque_piece_percent": 40, "daylight_through_a_10_nm_film_percent": 22, "width_of_hyperbolic_range_eV": 0.0, "absorption_of_a_small_sphere_in_water_um2_per_um3": {"400 to 700 nm": 18, "700 to 1350 nm": 4.9}, "mean_interband_ε2_from_800_to_2500_nm": 37}, "ground_state": {"method": "r²SCAN", "program": "dft", "energy_above_hull_meV_per_atom": 16, "magnetic_order": "none"}, "notes_on_the_results": {"notes": ["The free electrons' plasma energy is 3.53 eV (3.9 along a, 3.0 along b and 3.6 along c). The plasmon is given for light polarised along a, where the crystal conducts best. That polarisation's ε₁ first rises through zero at 5.01 eV, but with an ε₂ of 5.5 that is too damped to count as a plasmon. The lowest zero that is sharp, or has little loss, is the plasmon at 16.18 eV.", "For light polarised along a, the ε₂ of the transitions between bands is already over 1 at 0.3 eV, the lowest energy that is looked at, so no onset is given. A clear window, in which it stays under 1 just above the plasmon, is looked for only where the plasmon lies under 5 eV.", "At 633 nm, depending on the polarisation, it reflects 57% along a, 63% along b and 57% along c, a contrast of 7 points by the unrounded values.", "The absorption of a small sphere of it in water has no strong, clear peak between 0.5 and 5 eV, but rises to 69 μm² per μm³ by 5 eV. The sphere's plasmon needs ε₁ near −3.5 and a small ε₂.", "From 0.51 eV to 1.73 eV, ε₁ is negative for one polarisation and positive for another, and that is the widest of several such stretches. But to count as hyperbolic it has to be larger in size than ε₂ in both, and no such range is 0.05 eV wide. Within that stretch it comes nearest at 0.91 eV, where ε is −11 + 46i along a, 25 + 49i along b and −26 + 50i along c."]}, "run_times": {"this_property": ["r²SCAN single point with independent-particle optics (16 atoms, 252 k-points, 126-point k-mesh for the optics, 239 bands, k·p interpolation between the k-points): 3.4 min on 4 vCPUs (AMD EPYC)."]}}